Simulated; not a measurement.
{"formula": "LaSe", "space_group": "Fm-3m", "property": "vacancy", "of": {"defect": "Se vacancy", "charge": 0}, "method": {"name": "r²SCAN+rVV10 supercell, relaxed in a fixed cell", "program": "dft", "known_error": "In 25 pure metals the vacancy's energy was 0.3 eV from the measured one on average and up to 1.1 eV off; no alloy or metallic compound was checked, and of magnetic compounds only two oxides, whose O vacancies were 0.3 and 0.9 eV too high."}, "notes": ["It is in a supercell of 54 atoms that repeats every 12.9 Å.", "Its cell was run without spin, so no moment was looked for.", "In the compound the chemical potential of Se is at most its element's, and wherever it is lower, the vacancy costs less by as much."], "values": {"formation_energy_with_its_atom_put_in_its_element_eV": 5.16, "the_same_with_no_atom_moved_eV": 5.18, "element_as": "trigonal Se (space group P3_121)", "change_of_net_moment_muB": null}, "structure": {"cell": {"a": 6.08}, "sites": [["La", "4a", 0, 0, 0], ["Se", "4b", 0.5, 0.5, 0.5]], "relaxed_in": "r²SCAN+rVV10", "starting_structure": "a measured one from the Crystallography Open Database"}, "ground_state": {"method": "r²SCAN+rVV10", "program": "dft", "energy_above_hull_meV_per_atom": 0, "magnetic_order": "none"}, "notes_on_the_results": {"notes": ["Relaxing moves the nearest atoms: 6 La by 0.01 Å inwards.", "A learned potential (PET-OMat) gave DFT its first guess, and found no other low minimum by pushing the atoms around this vacancy."]}, "run_times": {"this_property": ["The learned potential PET-OMat, relaxations of a supercell with a vacancy (53 atoms, 1 defect position): 29 s on 16 vCPUs (AMD EPYC).", "r²SCAN+rVV10 relaxation in a fixed cell, 2 runs (16 k-points): 19 s (54 atoms, 3 steps) and 20 s (53 atoms, 4 steps) on 16 vCPUs (AMD EPYC).", "r²SCAN+rVV10 single point, 2 runs (2 atoms): 5 s (432 k-points) and 8 s (15×15×15 k-mesh) on 4 vCPUs (AMD EPYC).", "r²SCAN+rVV10 single point, 2 runs (53 atoms): 17 s (16 k-points) and 50 s (5×5×5 k-mesh) on 16 vCPUs (AMD EPYC).", "Together these used 37 vCPU-minutes.", "Its runs, timed or not, include those on the perfect crystal, but not any shared ones behind its element's energy."]}}